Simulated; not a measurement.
{"what": "the Si 2p and O 1s XPS lines at a defect", "defect": "a dangling bond on Si, backed by three Si", "place": "0.7 Å into the Si from interface 1, the upper (001) face of Si under HfSiO₄", "stack": "HfSiO₄ on Si(001)", "series": ["XPS lines: the dangling bonds of one stack, in a stack of HfSiO₄ on Si(001)"], "model": "The clean cell has 234 atoms and is 10.9 × 10.9 Å in the plane. It repeats 17 Å of Si and 16 Å of amorphous HfSiO₄, with no vacuum. The cell is a periodic stack of 17 Å of Si(001), at its own r²SCAN lattice in the plane, and 16 Å of amorphous HfSiO₄, of about 5.5 g/cm³. The channel's two faces have 24 Si–O and 4 Si–H bonds, and 2 Si–Si between their own atoms. The film has just enough oxygen to close every shell. The learned potentials NEP89 and PET-MAD melted the film and cooled it over about 160 ps, with restraints that kept the faces' chosen bonds, the layers and a small dipole, and kept it from crystallising. It was chosen from several such quenches for a clean gap and a weak field in the channel, in r²SCAN. r²SCAN made and undid 24 defects in it, to let it settle, and relaxed its atoms and its period. A real interface has many local structures, and this is only one model.", "method": "XPS binding energies by ΔSCF in VASP 6.6.1, with plane waves to 420 eV and PAW potentials, in the screened hybrid HSE06, the meta-GGA r²SCAN and the GGA PBEsol, each self-consistent. A binding energy is the total energy with one core electron taken from one atom, less the ground state's, with the atoms held. The valence electrons relax about the hole. The hole is spherical and has no spin, and the other core electrons are frozen, so there are no multiplets, spin–orbit splittings, satellites or widths. The structures were relaxed beforehand in our DFT code's HSE06. The runs have the one k-point (¼, ¼, ¼). The electron leaves the cell, and the hole's periodic images are removed by this study's own solution of Komsa and Pasquarello's model, with the layers' calculated optical permittivities. That leaves a lone hole at its nearest interface, with the thick layer on each side going on for ever, and with any layer of under 8.5 Å between them as it is. No layer has free carriers. The defect has the lowest form that a search found near its site, from starts that were built by rule or proposed by learned potentials. It's named as it was built, and its bonds show what it became. Only a few of the added and near atoms have a hole. Most near ones were picked for a bond to an added atom or for the largest change of their potential in our DFT code, so they aren't typical. Each charge has the spin that a search for lower electronic states found in our DFT code, and keeps it with the hole. Of the charges that stayed at the defect, those given are up to three that HSE06 has lowest as the Fermi level crosses the gap of Si, with the one at its top, and the neutral one of a bare O vacancy. None under −4 was tried, and those over +4 only for some impurities and added protons. The defect's own images are removed by that model too, with static permittivities, and its cell is lined up with the clean stack at the far atoms. The PAW files are H, Hf_sv_GW, O and Si_GW. VASP's warning from BRMIX comes once, as a charged cell's run starts from neutral atoms' densities, and is harmless there. Where mixing didn't settle, a run went on by direct minimisation, and any error from FEXCP is that first try's.", "known_errors": "Against measurements, this study's HSE06 values (r²SCAN's at metals) were off on average by 0.32 eV (28.4%) in 55 shifts of atoms at interfaces or defects (with the right sign in 50 of the 51 of 0.3 eV or more), 0.33 eV (12.1%) in 16 shifts between layers (with the right sign in 16 of the 16 of 0.3 eV or more) and 0.42 eV (42% of a typical shift of 1 eV) in 38 lines counted from another element's or from a metal's Fermi level. Our marks are 25% with nine right signs in ten for each of the first two groups, and 0.5 eV for the third. By those, the first misses. Without GeO₂'s values, whose miss led us to change Ge's PAW file, the first group was 0.29 eV (26.6%) off, and the first misses. 49 more measured values have no calculated one. A measured peak's assignment to a bonding is itself often inferred, and some were measured on another shell, as Ga's and Ge's 3d. Of the shifts in the first two groups, Si's 36 were 0.20 eV (10.8%) off; O's 12 were 0.50 eV (32.1%) off. As a test of the frozen core, HSE06's shifts between gas molecules were set against all-electron ΔSCF in PySCF: Si 2p was, on average over 5 shifts, 0.26 eV (12%) too large; O 1s was, on average over 15 shifts, 0.02 eV (1%) off. In r²SCAN, a cell of twice the area moved six shifts in three clean stacks by up to 0.04 eV (4% of a shift of 1 eV), and a 4 × 4 mesh of k-points by up to 0.01. A shift between two layers includes this model's interface dipole. Its error can only be judged from the band offsets, which have the functional's own error too. Over this study's defects the size checks average 0.02, 0.03 and 0.07 eV at charges 0, ±1 and ±2 (about 9, 3 and 6% of the initial-state changes), though far-reaching forms have none. At ±3 and ±4, where few have one, the correction for the defect's images averages 0.4 eV (25%). No higher charge has one, so those are the least sure. ", "notes": ["An unpaired electron splits the lines of the atoms that it lies on, and the values are of the mean.", "No value is given where it wasn't run, as r²SCAN's hole had drawn electrons into an empty level. That is so in HSE06 for Si103 in charge +1 and Si103 in charge 0.", "No value is given where the hole pulls an empty level under the filled ones, and draws electrons into it, which sudden photoemission need not do. That is so in r²SCAN and PBEsol for Si103 in charge +1 and Si103 in charge 0."], "conventions": "A shift is positive where the binding energy is higher, and counts from a layer's mean line in the clean stack: Si 2p from that of the Si and O 1s from that of the amorphous HfSiO₄. A mean line is that of the layer's regular inner atoms, with their mean initial state and the mean screening of up to three of them. A shift's initial-state part is that of the core's Kohn–Sham level in the ground state, and its final-state part is the rest, which comes from how the hole is screened. Each binding energy is calculated as a difference from the same line in a gas, and put on an absolute scale by the measured Si 2p at 107.3 eV in SiH₄ (as given in Ozaki, arXiv:1607.05544, 2016) and O 1s at 539.9 eV in H₂O (as given in Huang, J. Chem. Theory Comput., 20, 7990, 2024). A shift uses no measured value. The valence edge of Si is its bulk's, at the layer's middle in the clean stack, in each functional's own bands, and a crystal's includes spin–orbit coupling. Its distance from this cell's last filled level is our DFT code's, with r²SCAN's for PBEsol. A measurement from the Fermi level is higher by that level's height over the edge. An IAO charge is an atom's charge in our DFT code's intrinsic atomic orbitals, in HSE06, without the hole. Atoms keep their numbers in the clean stack. A depth counts from the plane that divides two layers, which an interface's own atoms can lie on either side of. Interface 1 is the upper (001) face of Si under HfSiO₄. Interface 2 is the lower (001) face of Si under HfSiO₄. Added atoms follow the last. A change is an atom's binding energy with the defect, less its own in the clean stack. Places in Å count from the defect's centre, with z across the layers. A size check is what a cell of twice the area, relaxed again, would add to a line's initial-state part, going by the potential at that atom in our DFT code's HSE06. The values don't include it.", "mean_lines_of_the_clean_stack": [{"line": "Si 2p", "layer": "Si", "inner_atoms": 71, "of_which_a_hole_counts_in_the_mean": 1, "shift_eV": "the zero", "Si 2p binding energy from the valence edge of Si, eV": {"HSE06": 99.15, "r²SCAN": 99.3, "PBEsol": 99.62}, "standard_deviation_of_their_initial_state_shifts_in_PBEsol_eV": 0.08, "slope_of_the_layer's_initial_state_shifts_along_z_in_PBEsol_eV_per_nm": 0.09, "part of the line that is screening by the other layers, in the continuum model, eV": 0.02}, {"line": "Si 2p", "layer": "amorphous HfSiO₄", "inner_atoms": 17, "of_which_a_hole_counts_in_the_mean": 3, "shift_eV": {"HSE06": 3.39, "r²SCAN": 3.46, "PBEsol": 3.1}, "Si 2p binding energy from the valence edge of Si, eV": {"HSE06": 102.54, "r²SCAN": 102.76, "PBEsol": 102.71}, "standard_deviation_of_their_initial_state_shifts_in_PBEsol_eV": 0.26, "slope_of_the_layer's_initial_state_shifts_along_z_in_PBEsol_eV_per_nm": 0.19, "part of the line that is screening by the other layers, in the continuum model, eV": -0.15}, {"line": "O 1s", "layer": "amorphous HfSiO₄", "inner_atoms": 56, "of_which_a_hole_counts_in_the_mean": 3, "shift_eV": "the zero", "O 1s binding energy from the valence edge of Si, eV": {"HSE06": 531.21, "r²SCAN": 531.48, "PBEsol": 531.69}, "standard_deviation_of_their_initial_state_shifts_in_PBEsol_eV": 0.43, "slope_of_the_layer's_initial_state_shifts_along_z_in_PBEsol_eV_per_nm": 0.19, "part of the line that is screening by the other layers, in the continuum model, eV": -0.12}], "the_same_atoms_in_the_clean_stack": [{"atom": "Si103", "place": "0.6 Å into the Si from interface 1", "bonds_angstrom": {"H114": 1.483, "Si92": 2.338, "Si93": 2.344, "Si104": 2.385}, "iao_charge": 0.06, "Si 2p shift, eV": {"HSE06": -0.03, "r²SCAN": -0.02, "PBEsol": -0.07}, "parts_of_PBEsol's_shift_eV": {"initial_state": -0.27, "final_state": 0.2}}, {"atom": "O106", "place": "0.1 Å into the Si from interface 1", "bonds_angstrom": {"Si99": 1.642, "Si102": 1.65}, "bond_angles_degrees": [141], "iao_charge": -0.9, "O 1s shift, eV": {"HSE06": -0.45, "r²SCAN": -0.37, "PBEsol": -0.4}, "parts_of_PBEsol's_shift_eV": {"initial_state": 0.17, "final_state": -0.57}}], "with_the_defect": [{"charge": "+1", "net_spin_moment_mu_B": 0, "Fermi levels at which our DFT code's HSE06 has it lowest of the charges that stayed at the defect, in eV over the valence edge of Si where that layer comes nearest, in a gap of 1.13 eV": [0.0, 0.11], "place": "1.0 Å into the Si from interface 1", "atoms_with_a_hole": [{"atom": "Si103", "which": "0.0 Å from the defect's centre", "place": "1.0 Å into the Si from interface 1", "bonds_angstrom": {"Si93": 2.295, "Si92": 2.296, "Si104": 2.384}, "bond_angles_degrees": [115, 115, 124], "iao_charge": 0.24, "size_check_eV": -0.03}, {"atom": "O106", "which": "4.1 Å from the defect's centre", "place": "0.1 Å into the Si from interface 1", "bonds_angstrom": {"Si102": 1.64, "Si99": 1.643}, "bond_angles_degrees": [142], "iao_charge": -0.9, "O 1s shift, eV": {"HSE06": -0.1, "r²SCAN": -0.12, "PBEsol": -0.21}, "parts_of_PBEsol's_shift_eV": {"initial_state": 0.5, "final_state": -0.71}, "change_eV": {"HSE06": 0.35, "r²SCAN": 0.25, "PBEsol": 0.19}, "parts_of_PBEsol's_change_eV": {"initial_state": 0.33, "final_state": -0.14}, "size_check_eV": 0.02}], "near_atoms_angstrom": {"Si103": [0.0, 0.0, 0.0], "Si93": [0.84, -2.02, -0.7], "Si92": [-1.99, 0.87, -0.74], "Si104": [1.64, 1.62, 0.62], "Si88": [2.08, -0.58, -2.22], "Si87": [-0.56, 2.23, -2.12], "O115": [1.84, 1.48, 2.22], "Si96": [3.35, 0.83, -0.84], "Si95": [0.77, 3.52, -0.58], "Si79": [0.73, 0.82, -3.52], "Si85": [-0.64, -3.28, -2.06], "Si84": [-3.32, -0.56, -2.09], "Si100": [-3.04, 2.56, 0.57], "Si102": [2.64, -3.06, 0.55], "O106": [3.6, -1.8, 0.97], "O105": [-1.91, 3.64, 1.22], "O135": [-1.39, -0.95, 3.96]}, "PBEsol's initial-state changes of the near atoms' lines, with no hole, eV": {"Si103 2p": 1.39, "Si93 2p": 0.56, "Si92 2p": 0.5, "Si104 2p": 0.42, "Si88 2p": 0.48, "Si87 2p": 0.46, "O115 1s": 0.28, "Si96 2p": 0.31, "Si95 2p": 0.28, "Si79 2p": 0.28, "Si85 2p": 0.27, "Si84 2p": 0.26, "Si100 2p": 0.25, "Si102 2p": 0.35, "O106 1s": 0.33, "O105 1s": 0.12, "O135 1s": 0.13}}, {"charge": "0", "net_spin_moment_mu_B": 1, "hirshfeld_spins_in_dft's_HSE06": {"Si103": 0.57}, "Fermi levels at which our DFT code's HSE06 has it lowest of the charges that stayed at the defect, in eV over the valence edge of Si where that layer comes nearest, in a gap of 1.13 eV": [0.11, 0.93], "place": "0.7 Å into the Si from interface 1", "atoms_with_a_hole": [{"atom": "Si103", "which": "0.0 Å from the defect's centre", "place": "0.7 Å into the Si from interface 1", "bonds_angstrom": {"Si92": 2.32, "Si93": 2.329, "Si104": 2.368}, "bond_angles_degrees": [108, 108, 116], "iao_charge": -0.03, "size_check_eV": -0.01}, {"atom": "O106", "which": "4.1 Å from the defect's centre", "place": "0.1 Å into the Si from interface 1", "bonds_angstrom": {"Si99": 1.642, "Si102": 1.65}, "bond_angles_degrees": [141], "iao_charge": -0.9, "O 1s shift, eV": {"HSE06": -0.44, "r²SCAN": -0.37, "PBEsol": -0.39}, "parts_of_PBEsol's_shift_eV": {"initial_state": 0.19, "final_state": -0.58}, "change_eV": {"HSE06": 0.01, "r²SCAN": 0.01, "PBEsol": 0.01}, "parts_of_PBEsol's_change_eV": {"initial_state": 0.01, "final_state": 0.0}, "size_check_eV": 0.0}], "near_atoms_angstrom": {"Si103": [0.0, 0.0, 0.0], "Si92": [-1.81, 0.97, -1.09], "Si93": [0.95, -1.85, -1.05], "Si104": [1.68, 1.64, 0.26], "O115": [2.0, 1.63, 1.87], "Si88": [2.2, -0.5, -2.58], "Si87": [-0.48, 2.34, -2.48], "Si96": [3.44, 0.92, -1.2], "Si95": [0.87, 3.59, -0.94], "O135": [-1.28, -0.85, 3.6], "Si100": [-2.92, 2.63, 0.19], "Si85": [-0.5, -3.16, -2.39], "Si102": [2.72, -2.95, 0.17], "Si84": [-3.18, -0.44, -2.43], "Si79": [0.84, 0.92, -3.85], "O106": [3.71, -1.7, 0.6], "O209": [-1.48, 1.84, 3.42]}, "PBEsol's initial-state changes of the near atoms' lines, with no hole, eV": {"Si103 2p": 0.3, "Si92 2p": 0.07, "Si93 2p": 0.1, "Si104 2p": 0.01, "O115 1s": -0.01, "Si88 2p": 0.05, "Si87 2p": 0.04, "Si96 2p": 0.01, "Si95 2p": 0.0, "O135 1s": -0.01, "Si100 2p": 0.0, "Si85 2p": 0.01, "Si102 2p": 0.02, "Si84 2p": 0.01, "Si79 2p": 0.0, "O106 1s": 0.01, "O209 1s": -0.01}}, {"charge": "−1", "net_spin_moment_mu_B": 0, "Fermi levels at which our DFT code's HSE06 has it lowest of the charges that stayed at the defect, in eV over the valence edge of Si where that layer comes nearest, in a gap of 1.13 eV": [0.93, 1.13], "place": "0.3 Å into the Si from interface 1", "atoms_with_a_hole": [{"atom": "Si103", "which": "0.0 Å from the defect's centre", "place": "0.3 Å into the Si from interface 1", "bonds_angstrom": {"Si92": 2.355, "Si93": 2.367, "Si104": 2.389}, "bond_angles_degrees": [98, 98, 105], "iao_charge": -0.29, "Si 2p shift, eV": {"HSE06": -1.42, "r²SCAN": -1.38, "PBEsol": -1.21}, "parts_of_PBEsol's_shift_eV": {"initial_state": -1.11, "final_state": -0.1}, "change_eV": {"HSE06": -1.39, "r²SCAN": -1.36, "PBEsol": -1.14}, "parts_of_PBEsol's_change_eV": {"initial_state": -0.84, "final_state": -0.3}, "size_check_eV": -0.01}, {"atom": "O106", "which": "4.2 Å from the defect's centre", "place": "0.1 Å into the Si from interface 1", "bonds_angstrom": {"Si99": 1.641, "Si102": 1.656}, "bond_angles_degrees": [141], "iao_charge": -0.9, "O 1s shift, eV": {"HSE06": -0.79, "r²SCAN": -0.69, "PBEsol": -0.67}, "parts_of_PBEsol's_shift_eV": {"initial_state": -0.09, "final_state": -0.58}, "change_eV": {"HSE06": -0.34, "r²SCAN": -0.32, "PBEsol": -0.27}, "parts_of_PBEsol's_change_eV": {"initial_state": -0.27, "final_state": 0.0}, "size_check_eV": -0.03}], "near_atoms_angstrom": {"Si103": [0.0, 0.0, 0.0], "Si92": [-1.57, 1.05, -1.41], "Si93": [1.04, -1.62, -1.37], "Si104": [1.71, 1.67, -0.1], "O115": [2.15, 1.78, 1.49], "O135": [-1.17, -0.72, 3.27], "Si88": [2.33, -0.39, -2.94], "Si87": [-0.36, 2.46, -2.84], "Si100": [-2.75, 2.72, -0.21], "O209": [-1.36, 1.97, 3.11], "Si102": [2.81, -2.79, -0.22], "Si96": [3.54, 1.05, -1.55], "Si95": [1.0, 3.68, -1.3], "Si85": [-0.34, -3.01, -2.73], "Si84": [-3.02, -0.28, -2.77], "O106": [3.85, -1.58, 0.22], "O105": [-1.68, 3.87, 0.53]}, "PBEsol's initial-state changes of the near atoms' lines, with no hole, eV": {"Si103 2p": -0.84, "Si92 2p": -0.4, "Si93 2p": -0.39, "Si104 2p": -0.43, "O115 1s": -0.29, "O135 1s": -0.21, "Si88 2p": -0.35, "Si87 2p": -0.35, "Si100 2p": -0.24, "O209 1s": -0.15, "Si102 2p": -0.27, "Si96 2p": -0.31, "Si95 2p": -0.3, "Si85 2p": -0.27, "Si84 2p": -0.28, "O106 1s": -0.27, "O105 1s": -0.15}}], "agreement_of_the_functionals_on_the_changes": {"margin": 0.1, "all methods": {"on_each_atom's_sign": {"agree": 3, "disagree": 0, "too_close_to_tell": 1}, "on_each_pair's_order": {"agree": 6, "disagree": 0}}, "r²SCAN against HSE06": {"on_each_atom's_sign": {"agree": 3, "disagree": 0, "too_close_to_tell": 1}, "on_each_pair's_order": {"agree": 6, "disagree": 0}, "mean_difference": -0.0125, "mean_absolute_difference_as_percent_of_the_mean_size": 7.2, "mean_absolute_difference_in_changes_between_atoms_as_percent_of_their_mean_size": 7.4}, "PBEsol against HSE06": {"on_each_atom's_sign": {"agree": 3, "disagree": 0, "too_close_to_tell": 1}, "on_each_pair's_order": {"agree": 6, "disagree": 0}, "mean_difference": 0.04, "mean_absolute_difference_as_percent_of_the_mean_size": 23.0, "mean_absolute_difference_in_changes_between_atoms_as_percent_of_their_mean_size": 23.3}}, "median minutes for one hole on 32 CPUs, with each functional starting from the last one's orbitals": {"PBEsol": 4.9, "r²SCAN": 6.3, "HSE06": 25.9}, "run_times": ["single points of the ground state in VASP, in PBEsol, then r²SCAN, then HSE06, 4 runs (233 to 234 atoms): 3,234 to 6,470 s each on 32 vCPUs (AMD EPYC, Intel Xeon).", "single points with a core hole in VASP, in PBEsol, then r²SCAN, then HSE06, 13 runs (233 to 234 atoms): 1,469 to 3,420 s each on 32 vCPUs (AMD EPYC, Intel Xeon).", "single points with a core hole in VASP, in PBEsol, then r²SCAN, 2 runs (233 atoms): 1,651 to 1,722 s each on 32 vCPUs (AMD EPYC)."]}